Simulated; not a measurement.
{"formula": "Sc2HfAg", "space_group": "P4/mmm", "property": "orbital make-up of the electronic states", "method": {"name": "r²SCAN, with Löwdin's projections of the states", "program": "our DFT code", "known_error": "In our tests on 61 crystals, our DFT code and VASP agreed within 0.05 eV on a centre and 1 point on a share nine times in ten, but another choice of orbitals often changes a share by 10 to 60% of itself, and typically moves a centre by 0.1 eV, or by 0.3 for an early metal's d and 0.7 for a metal's p."}, "notes": ["Our DFT code projects the states on free atoms' orbitals, made orthogonal by Löwdin's method, and our own script averages over energy, so counts and shares are approximate.", "A shell's centre is the mean energy of the middle 80% of its filled states, over all its element's atoms, and its marks are the means around their 10% and 90% points. Its count includes its share of the bonds, so a formally empty shell has one too.", "Energies are from the Fermi level, and states are counted down to −12 eV, or −17 for Sc 3d and Hf 5d. A shell may have gaps between its marks, so its centre is a mean and needn't be a level. Weight in a distant band can pull a mark far out, and the centre too.", "Densities of states are of both spins, and are converged to about 5%, except beside narrow peaks and in dips. Those at the Fermi level are averaged over about 0.1 eV, so beside a steep edge they take in its tail.", "The rest of the states lies in shells that aren't named, such as most elements' outer s, or in no orbital, as between the atoms. Most metals' empty p shells aren't projected on, so their neighbours' counts and shares take in part of that weight.", "The d shell of Sc is wide enough to take in part of the neighbours' states, so its weight in the filled states and at the Fermi level can be too high.", "These states are calculated without spin–orbit coupling, which would split Hf 5d."], "values": {"filled_shells": {"Sc 3d": {"electrons_per_atom": 1.8, "centre_eV": -1.18, "lower_mark_eV": -3.9, "upper_mark_eV": -0.2}, "Hf 5d": {"electrons_per_atom": 3.2, "centre_eV": -1.07, "lower_mark_eV": -2.5, "upper_mark_eV": -0.3}, "Ag 4d": {"electrons_per_atom": 9.8, "centre_eV": -5.17, "lower_mark_eV": -5.6, "upper_mark_eV": -4.5}}, "states_at_the_fermi_level_per_eV_per_atom": 0.96, "mean_states_per_eV_per_atom_in_ranges_from_the_fermi_level": {"−1.5 to 0 eV": 0.99, "−0.3 to 0 eV": 1.04, "0 to 0.3 eV": 1.1, "0 to 1.5 eV": 1.03}, "shares_at_the_fermi_level_percent": {"Sc 3d": 50, "Hf 5d": 26, "Ag 4d": 1, "the rest": 23}, "states_at_the_fermi_level_per_eV_per_atom_of_its_element": {"Sc 3d": 0.96, "Hf 5d": 1.0, "Ag 4d": 0.036}}, "structure": {"cell": {"a": 3.211, "c": 8.351}, "sites": [["Sc", "2g", 0, 0, 0.2658], ["Hf", "1c", 0.5, 0.5, 0], ["Ag", "1d", 0.5, 0.5, 0.5]], "relaxed_in": "r²SCAN", "starting_structure": "a calculated one from the Alexandria database"}, "ground_state": {"method": "r²SCAN", "program": "our DFT code", "energy_above_hull_meV_per_atom": 46, "magnetic_order": "none"}, "notes_on_the_results": {"notes": ["Within 1.5 eV of the Fermi level the density of states, per eV and atom and averaged over about 0.1 eV, is highest (1.49) at +1.40 eV. Within 1.5 eV of the Fermi level it is lowest (0.51) at +0.55 eV."]}, "run_times": {"this_property": ["Our DFT code, r²SCAN single point with density of states (4 atoms, 605 k-points, 3,200-point k-mesh for the density of states): 21 s on 4 vCPUs (AMD EPYC)."]}}